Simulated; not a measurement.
{"formula": "LaFeSb2", "space_group": "Pmma", "property": "electric field gradients and quadrupole couplings", "method": {"name": "r²SCAN", "program": "dft", "known_error": "In our tests on 74 crystals, none a known magnet or with a U, 83 quadrupole couplings lay typically 10% from the measured ones, but small ones can be far off, and in four salts with nearly degenerate d orbitals Fe's Mössbauer splittings were mostly 1.6 to 3 times too large."}, "notes": ["The gradients are for atoms at rest. Vzz is the tensor's principal value of largest size. A coupling is the size of eQVzz/h, for the isotope's tabulated quadrupole moment Q (Stone, IAEA, INDC(NDS)-0833, 2021). A site's number counts its element's sites in the structure's order.", "Spin–orbit coupling is left out, which can move the gradients at and beside Sb. In our tests it moved some heavy elements' by next to nothing, and Bi's in Bi₂Se₃ by over half.", "The gradients are those of the magnetic state, whose order, uneven filling of the orbitals or slight distortion can give a site a gradient or an asymmetry that the structure's symmetry forbids. Where it makes a site's atoms differ, the largest is given. An NQR line leaves out the hyperfine field of that order, which would split it.", "The remaining notes are on the crystal's structure and ground state.", "r²SCAN puts the magnetic metals Cr, Fe and Co too low in energy beside many of their compounds, so one that has been made can seem unstable, most of all where that element is among its competing phases.", "r²SCAN can give a metal moments that are too large, or that the real one lacks, and can choose the wrong order."], "caution": "Some of these results are doubtful; see the notes after them.", "values": {"sites": {"La1": {"Vzz_1e21_V_per_m2": -2.2, "asymmetry": 0.5, "isotope": "139La", "quadrupole_coupling_size_MHz": 11.0, "highest_NQR_line_MHz": 2.28}, "La2": {"Vzz_1e21_V_per_m2": 4.55, "asymmetry": 0.61, "isotope": "139La", "quadrupole_coupling_size_MHz": 22.6, "highest_NQR_line_MHz": 4.66}, "Fe": {"Vzz_1e21_V_per_m2": -2.45, "asymmetry": 0.54}, "Sb1": {"Vzz_1e21_V_per_m2": -3.63, "asymmetry": 0.64, "Vzz_axis": "along a", "isotope": "121Sb", "quadrupole_coupling_size_MHz": 47.6, "highest_NQR_line_MHz": 13.4}, "Sb2": {"Vzz_1e21_V_per_m2": -0.97, "asymmetry": 0.86, "Vzz_axis": "along b", "isotope": "121Sb", "quadrupole_coupling_size_MHz": 12.7, "highest_NQR_line_MHz": 3.43}, "Sb3": {"Vzz_1e21_V_per_m2": -37.9, "asymmetry": 0.0, "Vzz_axis": "along c", "isotope": "121Sb", "quadrupole_coupling_size_MHz": 497, "highest_NQR_line_MHz": 149}}}, "structure": {"cell": {"a": 6.076, "b": 6.141, "c": 10.972}, "sites": [["La", "2e", 0.25, 0, 0.2624], ["La", "2f", 0.25, 0.5, 0.7317], ["Fe", "4g", 0, 0.2887, 0], ["Sb", "2e", 0.25, 0, 0.8689], ["Sb", "2f", 0.25, 0.5, 0.1627], ["Sb", "4h", 0, 0.2472, 0.5]], "relaxed_in": "r²SCAN", "starting_structure": "a calculated one from the Open Quantum Materials Database"}, "ground_state": {"method": "r²SCAN", "program": "dft", "energy_above_hull_meV_per_atom": 78, "magnetic_order": "antiferromagnetic"}, "notes_on_the_results": {"notes": ["At Sb2, a coarser mesh of k-points changes the gradient by 7%.", "By Löwdin's projections, Sb1's p orbital along the axis of Vzz holds 1.35 electrons, and the two across it 1.34 each on average; Sb2's p orbital along the axis of Vzz holds 1.31 electrons, and the two across it 1.31 each on average; Sb3's p orbital along the axis of Vzz holds 1.39 electrons, and the two across it 1.01 each on average. These counts move charge from anions to cations, so they compare only between sites with like neighbours, and to about 0.03 electron. In our tests such counts followed large changes of a gradient, but not always those of about 10%.", "At La1, La2 and Fe, a coarser mesh of k-points may change the gradient by up to a quarter, or by 0.04 × 10²¹ V/m² where it is small.", "Where the asymmetry is near 1, Vzz's sign and axis say little.", "The remaining notes are on the crystal's structure and ground state.", "The crystal's relaxation began in space group P4/nmm with 8 atoms in the primitive cell, and didn't keep that symmetry.", "Against the structure on which the magnetic orders were first compared, the lowest one's relaxation strains the crystal by up to 1.5% and shifts atoms by up to 0.23 Å."]}, "run_times": {"this_property": ["r²SCAN single point with electric field gradients, 2 runs (32 atoms, spin-polarised): 2.3 min (72 k-points) and 2.6 min (144 k-points) on 16 vCPUs (Intel Xeon).", "r²SCAN single point (32 atoms, 128 k-points, spin-polarised): 7.9 min on 16 vCPUs (Intel Xeon).", "Together these used 3.4 vCPU-hours."]}}